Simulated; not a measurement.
{"material": "amorphous Ti₀.₆Zn₀.₄O₁.₃₇N₀.₁₅ on GaN", "family": "amorphous insulators on GaN and silicon carbide", "design": {"channel": "GaN", "host": "Ti", "guest": "Zn", "share": 0.4, "nitrogen": 0.1}, "what": "one cell of amorphous Ti₀.₆Zn₀.₄O₁.₃₇N₀.₁₅", "formula": "Ti27Zn18N6O63", "method": "Quenched from the melt with the learned potential PET-MAD, which also gave the vibrations, and relaxed with its cell in r²SCAN (our DFT code). The gap with vibrations is from one snapshot, so its difference from the gap at rest is noisy. A gap is at Γ. It passes over one filled level for every 20 anions, and up to as many empty ones that are spread over fewer than ten atoms. The optical permittivity is from r²SCAN in VASP.", "check_against_measurements": {"summary": "Barriers for holes were compared with 18 photoemission values from three groups, mostly of simple oxides on GaN. A change of insulator within one group's values was 0.63 eV off, against 1.03 eV for predicting no change, but among the metal oxides alone it was hardly better than predicting no change. Barriers for electrons failed the same check (1.6 eV off, no better than no change), and oxynitrides, the interface's own dipole and the other properties are unchecked.", "properties": {"barrier for holes": {"bar": "missed, with an error in a change of 0.63 eV, where 0.5 was allowed and predicting no change gives 1.03", "least_change_taken_as_resolved": "0.65 eV"}}, "failed": {"barrier for electrons": "an error in a change of 1.63 eV, against a bar of 0.50 and 1.60 for predicting no change"}}, "known_limit": "Against 12 measured cases on GaN and SiC, ten of this method's conduction edges were within about 0.8 eV, as often high as low. MgO's was about 3 eV too low, and that of an oxide of Al and Ti 1.5 eV too high. So a change in the barrier for electrons between insulators was no better than predicting none.", "caveats": ["By our own rule, a cell is partly crystallised if its cations' strongest Bragg peak is over half a perfect crystal's. Glassy ones have 0.15 to 0.4 of it, and some lie between.", "The hybrid's gaps of these glasses can miss those of real films by about 2 eV either way. Silica's is 9.9 eV against a measured 8.9 (Afanas'ev and Stesmans, 2000), and MgO's barriers on GaN are 2.3 eV for holes and 0.1 for electrons, against a measured 1.2 and 2.8 (Supardan and colleagues, 2019)."], "quench_ps": 14.7, "partly_crystallised": false, "density_g_cm3": 4.132, "optical_permittivity_zz": 4.715, "gap_ev": {"r2scan": 2.786, "hse06": 3.981, "dielectric_dependent_pbe0": 4.393, "dielectric_dependent_pbe0_with_vibrations": 4.069}, "cations": {"Ti": {"anions_around": 5.296, "median_bond_angstrom": 1.917}, "Zn": {"anions_around": 4.167, "median_bond_angstrom": 1.997}}, "largest_force_left_ev_angstrom": 0.033, "structure_from_learned_potential": {"lattice_angstrom": [[11.287, 0.0, 0.0], [0.0, 11.287, 0.0], [0.0, 0.0, 11.287]], "sites_fractional": [["O", 0.9481, 0.0315, 0.5234], ["Ti", 0.9076, 0.4228, 0.8394], ["O", 0.7092, 0.3211, 0.2322], ["O", 0.8421, 0.2984, 0.9032], ["Ti", 0.8782, 0.8842, 0.5566], ["O", 0.0537, 0.7154, 0.3075], ["Zn", 0.1694, 0.4305, 0.9841], ["Zn", 0.6677, 0.9381, 0.3442], ["Zn", 0.6885, 0.5321, 0.9559], ["O", 0.6993, 0.4159, 0.5089], ["O", 0.4515, 0.2103, 0.2514], ["Ti", 0.0784, 0.4857, 0.6114], ["O", 0.8974, 0.0048, 0.8719], ["Zn", 0.503, 0.7255, 0.707], ["O", 0.0749, 0.6095, 0.6996], ["Zn", 0.3675, 0.4891, 0.6793], ["Ti", 0.3967, 0.0556, 0.274], ["Ti", 0.2692, 0.3264, 0.2249], ["N", 0.2919, 0.5536, 0.9731], ["Zn", 0.5926, 0.9459, 0.6306], ["O", 0.7988, 0.0523, 0.3075], ["O", 0.2401, 0.1797, 0.1339], ["O", 0.4725, 0.8394, 0.5864], ["O", 0.7297, 0.9576, 0.5182], ["O", 0.2928, 0.5114, 0.255], ["Zn", 0.8935, 0.6288, 0.3579], ["O", 0.1286, 0.237, 0.3183], ["O", 0.6371, 0.3018, 0.7498], ["Zn", 0.7891, 0.1659, 0.177], ["N", 0.0665, 0.9747, 0.306], ["O", 0.1044, 0.7253, 0.8808], ["Zn", 0.3625, 0.2059, 0.5093], ["O", 0.5292, 0.6725, 0.3762], ["N", 0.812, 0.562, 0.8459], ["O", 0.6505, 0.83, 0.7698], ["O", 0.4849, 0.2945, 0.5839], ["O", 0.6795, 0.0512, 0.8739], ["Ti", 0.6125, 0.5671, 0.4909], ["Zn", 0.4263, 0.8144, 0.4297], ["O", 0.1301, 0.3874, 0.1566], ["O", 0.2273, 0.5617, 0.4977], ["Ti", 0.2648, 0.6859, 0.8771], ["Ti", 0.7819, 0.3926, 0.3544], ["O", 0.6353, 0.1529, 0.1037], ["Ti", 0.5477, 0.3198, 0.1664], ["Ti", 0.5782, 0.6015, 0.2347], ["Zn", 0.9681, 0.1949, 0.6452], ["O", 0.0058, 0.5621, 0.4801], ["O", 0.3099, 0.0824, 0.4092], ["O", 0.7693, 0.8352, 0.2399], ["O", 0.8546, 0.7891, 0.9767], ["Ti", 0.3181, 0.1876, 0.9828], ["O", 0.3143, 0.3426, 0.3961], ["O", 0.3459, 0.6527, 0.7403], ["Ti", 0.0093, 0.3172, 0.2504], ["Ti", 0.1217, 0.6864, 0.4569], ["O", 0.0166, 0.4812, 0.9441], ["O", 0.1273, 0.1955, 0.5744], ["O", 0.2159, 0.4033, 0.6713], ["Ti", 0.4448, 0.4723, 0.9477], ["Ti", 0.8068, 0.1226, 0.4612], ["O", 0.1083, 0.9272, 0.7661], ["Ti", 0.0552, 0.0274, 0.8787], ["Ti", 0.7441, 0.7819, 0.0931], ["N", 0.0971, 0.9843, 0.0472], ["O", 0.4699, 0.6742, 0.1431], ["O", 0.4315, 0.3956, 0.8117], ["O", 0.5218, 0.452, 0.2704], ["Zn", 0.7701, 0.6818, 0.7333], ["O", 0.8003, 0.1881, 0.627], ["Zn", 0.912, 0.9077, 0.3045], ["O", 0.2656, 0.9688, 0.2106], ["Ti", 0.1652, 0.8358, 0.2626], ["Ti", 0.1001, 0.0795, 0.1757], ["N", 0.8852, 0.813, 0.7127], ["O", 0.8714, 0.785, 0.4362], ["O", 0.2565, 0.0516, 0.9207], ["O", 0.5577, 0.1016, 0.6785], ["O", 0.2286, 0.2884, 0.9002], ["Ti", 0.4882, 0.2198, 0.753], ["O", 0.7263, 0.5648, 0.3529], ["Ti", 0.3462, 0.496, 0.4059], ["Ti", 0.2717, 0.93, 0.0394], ["O", 0.2589, 0.7777, 0.3836], ["Ti", 0.1906, 0.2461, 0.7195], ["N", 0.6373, 0.8804, 0.0131], ["Ti", 0.6461, 0.2773, 0.5847], ["O", 0.3818, 0.3471, 0.0876], ["O", 0.531, 0.6081, 0.9045], ["O", 0.4609, 0.517, 0.5309], ["O", 0.9136, 0.4555, 0.278], ["Ti", 0.571, 0.0496, 0.0032], ["O", 0.9719, 0.3842, 0.6841], ["O", 0.3517, 0.8142, 0.9395], ["Zn", 0.7594, 0.1876, 0.811], ["O", 0.0579, 0.1712, 0.7983], ["O", 0.0766, 0.8018, 0.5597], ["O", 0.8867, 0.2653, 0.3937], ["O", 0.2123, 0.7758, 0.1186], ["Zn", 0.9523, 0.6462, 0.926], ["O", 0.4228, 0.0163, 0.0784], ["O", 0.9604, 0.1909, 0.1584], ["Ti", 0.7603, 0.9033, 0.8699], ["O", 0.4745, 0.171, 0.9163], ["O", 0.6589, 0.1828, 0.4487], ["Ti", 0.048, 0.7832, 0.7245], ["O", 0.5014, 0.9443, 0.3271], ["O", 0.5851, 0.4112, 0.0321], ["O", 0.3292, 0.177, 0.6994], ["Zn", 0.512, 0.7601, 0.9916], ["O", 0.6498, 0.645, 0.6176], ["Zn", 0.1229, 0.0845, 0.4401], ["Zn", 0.301, 0.6277, 0.1313], ["O", 0.6986, 0.6258, 0.1148]]}, "structure_after_r2scan": {"lattice_angstrom": [[11.259, 0.102, 0.104], [0.102, 11.135, 0.004], [0.104, 0.004, 11.418]], "sites_fractional": [["O", 0.9506, 0.0346, 0.5251], ["Ti", 0.9096, 0.4188, 0.8387], ["O", 0.7062, 0.3203, 0.2341], ["O", 0.8374, 0.2964, 0.9014], ["Ti", 0.8858, 0.8817, 0.5551], ["O", 0.0614, 0.7104, 0.3081], ["Zn", 0.1666, 0.4345, 0.9886], ["Zn", 0.6709, 0.9337, 0.3478], ["Zn", 0.6909, 0.5279, 0.9539], ["O", 0.6908, 0.4163, 0.506], ["O", 0.4432, 0.2115, 0.2485], ["Ti", 0.0832, 0.4847, 0.6103], ["O", 0.9009, 0.0014, 0.8772], ["Zn", 0.5001, 0.7285, 0.7035], ["O", 0.0784, 0.6114, 0.6969], ["Zn", 0.3753, 0.4823, 0.6745], ["Ti", 0.3964, 0.0544, 0.2767], ["Ti", 0.2656, 0.3253, 0.2269], ["N", 0.292, 0.5539, 0.9759], ["Zn", 0.5983, 0.9466, 0.6321], ["O", 0.799, 0.0529, 0.3097], ["O", 0.2354, 0.1818, 0.1294], ["O", 0.4716, 0.8483, 0.5881], ["O", 0.7341, 0.9568, 0.5172], ["O", 0.2891, 0.5076, 0.2543], ["Zn", 0.8956, 0.6241, 0.3574], ["O", 0.1299, 0.2388, 0.3184], ["O", 0.6318, 0.3067, 0.7484], ["Zn", 0.788, 0.1652, 0.1777], ["N", 0.0666, 0.9733, 0.308], ["O", 0.1056, 0.722, 0.8791], ["Zn", 0.3531, 0.2065, 0.5167], ["O", 0.5342, 0.6828, 0.373], ["N", 0.8127, 0.5598, 0.8403], ["O", 0.6511, 0.832, 0.7699], ["O", 0.4746, 0.3019, 0.5894], ["O", 0.6814, 0.0517, 0.8731], ["Ti", 0.6113, 0.5735, 0.4877], ["Zn", 0.4249, 0.8192, 0.4349], ["O", 0.1272, 0.3898, 0.1577], ["O", 0.2248, 0.5593, 0.4957], ["Ti", 0.2673, 0.6859, 0.8768], ["Ti", 0.7752, 0.3906, 0.3566], ["O", 0.6345, 0.1536, 0.1043], ["Ti", 0.5465, 0.3187, 0.166], ["Ti", 0.5783, 0.6037, 0.2339], ["Zn", 0.9692, 0.1896, 0.6444], ["O", 0.0048, 0.5609, 0.4838], ["O", 0.3111, 0.0809, 0.4123], ["O", 0.7737, 0.8339, 0.2364], ["O", 0.8563, 0.7851, 0.973], ["Ti", 0.3149, 0.1933, 0.9822], ["O", 0.3144, 0.3401, 0.3958], ["O", 0.3492, 0.6491, 0.7412], ["Ti", 0.0071, 0.3201, 0.2516], ["Ti", 0.1187, 0.686, 0.4575], ["O", 0.013, 0.4779, 0.9464], ["O", 0.1331, 0.1926, 0.575], ["O", 0.2219, 0.4004, 0.6674], ["Ti", 0.445, 0.4699, 0.9485], ["Ti", 0.8066, 0.1232, 0.4618], ["O", 0.114, 0.9259, 0.7689], ["Ti", 0.0581, 0.0263, 0.8822], ["Ti", 0.7469, 0.7808, 0.0913], ["N", 0.0947, 0.9842, 0.0498], ["O", 0.4687, 0.6765, 0.1449], ["O", 0.4286, 0.3931, 0.814], ["O", 0.5173, 0.4544, 0.2714], ["Zn", 0.7672, 0.6814, 0.7297], ["O", 0.7995, 0.192, 0.6247], ["Zn", 0.913, 0.9063, 0.3015], ["O", 0.2651, 0.973, 0.2116], ["Ti", 0.1694, 0.8358, 0.2661], ["Ti", 0.0987, 0.0794, 0.1761], ["N", 0.8842, 0.8164, 0.7135], ["O", 0.8753, 0.7828, 0.4338], ["O", 0.2563, 0.0521, 0.9243], ["O", 0.5654, 0.1091, 0.6715], ["O", 0.2237, 0.2914, 0.8983], ["Ti", 0.4849, 0.2195, 0.7557], ["O", 0.7246, 0.565, 0.3514], ["Ti", 0.347, 0.4938, 0.4018], ["Ti", 0.2772, 0.9316, 0.0411], ["O", 0.2602, 0.7792, 0.3884], ["Ti", 0.1893, 0.2447, 0.7204], ["N", 0.6381, 0.8797, 0.0133], ["Ti", 0.6372, 0.2764, 0.5861], ["O", 0.3817, 0.3443, 0.0838], ["O", 0.5317, 0.605, 0.9065], ["O", 0.4579, 0.526, 0.5239], ["O", 0.9108, 0.4582, 0.2806], ["Ti", 0.5732, 0.0498, 0.0027], ["O", 0.9804, 0.3804, 0.6864], ["O", 0.3535, 0.8146, 0.9388], ["Zn", 0.7545, 0.1913, 0.8059], ["O", 0.0564, 0.1698, 0.7974], ["O", 0.07, 0.8066, 0.5608], ["O", 0.8863, 0.2655, 0.3925], ["O", 0.2165, 0.7786, 0.1207], ["Zn", 0.9529, 0.6426, 0.9208], ["O", 0.4252, 0.0136, 0.0779], ["O", 0.9593, 0.1931, 0.1604], ["Ti", 0.7648, 0.9012, 0.8672], ["O", 0.4732, 0.167, 0.9138], ["O", 0.6579, 0.1857, 0.4494], ["Ti", 0.0493, 0.7847, 0.725], ["O", 0.5048, 0.9446, 0.3277], ["O", 0.5857, 0.4097, 0.0341], ["O", 0.3293, 0.1709, 0.7035], ["Zn", 0.5132, 0.7582, 0.9918], ["O", 0.6471, 0.6478, 0.6162], ["Zn", 0.1224, 0.0828, 0.4392], ["Zn", 0.3014, 0.6262, 0.1329], ["O", 0.6989, 0.6247, 0.1117]]}, "run_times": ["r²SCAN and HSE06 on the channel's crystal in our DFT code (4 atoms): 11 s on 16 vCPUs (Intel Xeon).", "melt, quench and vibrations of the glass with PET-MAD, 6 runs (114 atoms): 2,360 to 2,569 s each on 4 vCPUs (AMD EPYC).", "r²SCAN relaxation of the glass in our DFT code, 6 runs (114 atoms): 377 to 679 s each on 16 vCPUs (Intel Xeon).", "levels of the glass in our DFT code, once with HSE06 and twice with dielectric-dependent PBE0, 6 runs (114 atoms): 500 to 1,072 s each on 16 vCPUs (Intel Xeon).", "melt and quench of the insulator on the channel with PET-MAD, 10 runs (298 atoms): 1,181 to 2,015 s each on 16 vCPUs (AMD EPYC).", "r²SCAN relaxation of the stack in our DFT code, 10 runs (388 atoms): 506 to 1,009 s each on 16 vCPUs (Intel Xeon)."]}